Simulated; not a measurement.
{"formula": "Mg2Si", "space_group": "Fm-3m", "property": "the optical frequencies, with the atoms that move in each", "method": {"name": "lattice dynamics at Γ, starting from the crystal as relaxed in revPBE+D3", "program": "our DFT code", "run_in": "revPBE+D3", "as_run": ["Our DFT code calculated the vibrations at Γ by perturbation theory in revPBE+D3, for the relaxed crystal."], "in_general": "The harmonic frequencies at the zone centre of the primitive cell are calculated in the ground state's own method and magnetic order, for a metal or an insulator. They leave out the longitudinal shift, anharmonicity and the rest of the zone, so they can't show that a crystal is stable. Against 15 or more crystals' measurements, r²SCAN's and HSE06's highest frequency was typically 2 or 3% off, more if soft. Our DFT code gives the force constants, or VASP the forces on displaced atoms, from which our own scripts take them. The scripts impose the crystal's symmetry and the acoustic sum rule, and find the modes."}, "notes": ["Our DFT code calculated the vibrations at Γ by perturbation theory in revPBE+D3, for the relaxed crystal."], "values": {"lowest_optical_vibration_at_Γ_in_cm⁻¹": 281, "highest_vibration_at_Γ_without_the_longitudinal_shift_in_cm⁻¹": 308}, "structure": {"cell": {"a": 6.232}, "sites": [["Mg", "8c", 0.25, 0.25, 0.25], ["Si", "4a", 0, 0, 0]], "relaxed_in": "revPBE+D3", "starting_structure": "a measured one from the Crystallography Open Database"}, "notes_on_the_results": {"notes": ["Optical vibrations at Γ in cm⁻¹, each with the element that has the largest share of its kinetic energy: 281 (×3, 100% Mg), 308 (×3, 63% Si). In a polar crystal these are the transverse frequencies.", "Each element's frequency in cm⁻¹, if one of its atoms moved in every primitive cell, all in step, with the other atoms held, as a root mean square over sites and directions: Mg 238 and Si 245. The root mean square of all the frequencies at Γ, with the three acoustic ones as zero, is 241 cm⁻¹."]}, "run_times": {"this_calculation": ["Our DFT code, revPBE+D3 DFPT Γ-point phonons with their ground state (3 atoms, 6×6×6 k-mesh): 2 s on 4 vCPUs (Intel Xeon)."]}}